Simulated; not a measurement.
{"step": "Al(C2H5)2Br* → Al(C2H5)Br* + C2H5*", "face": "Al₃Ta(110)", "about": "Part of a network of reactions for the thermal atomic layer deposition of Al3Ta on itself. The slab was cut from the crystal at rev-vdW-DF2's lattice (a = 3.846, c = 8.550 Å), and is 8.1 Å thick, with its lowest 57% of atoms held and Al outermost. In rev-vdW-DF2 it had the lowest surface energy of 23 endings of 9 low-index faces that aren't polar, each in its smallest cell, at chemical potentials midway between those of the film's equilibria with its two neighbouring solids. In rev-vdW-DF2's tests of this slab with Cl, CO and an adatom, a finer k-mesh than the energies' moved an energy of adsorption by up to 0.01 eV (0.7%), a wider cell (where the site was the same) by 0.01 eV (0.6%), and more held layers by 0.04 eV (2.3%), where the percentages are of those energies' mean size.", "method": "Plane-wave PAW DFT in our DFT code. rev-vdW-DF2 made the structures and vibrations, from starts that learned potentials proposed, and r²SCAN+rVV10, optB88-vdW and RPBE are single points on those structures. optB88-vdW is close kin to rev-vdW-DF2, so their agreement shows little, and RPBE has no dispersion, so it binds large fragments too weakly. A star marks what is adsorbed. Each fragment is alone in its cell on a clean face, where a film that grows is crowded and rough. Energies are electronic, with no zero-point energy unless they say so. The slab is Al66Ta18, with its lowest 48 atoms held, in a cell of 1.40 nm² by 25 Å, with a dipole correction. Its k-mesh is 2×2 shifted for structures and 3×3 for energies, which are extrapolated from a Gaussian smearing of 0.2 eV. Each energy had a search for lower electronic states. rev-vdW-DF2's also tested for a magnet, and the other methods have spin only where it found one. Wavenumbers are with the slab held still, so by the reduced mass the stretch of a bond to one of its atoms is too low, by up to about half where that atom is much the lighter. Reactants and products are each at their lowest found, and apart, from runs that aren't among those timed here. Free molecules and solids were relaxed in rev-vdW-DF2 too, in cells and meshes of their own, and each method has one cutoff for them and the slab. Atoms count as bonded within 1.22 times the sum of their covalent radii plus 0.1 Å, and hollows of different stacking aren't told apart.", "search": "The learned potential PET-MAD began 18 scans and 40 guesses with the bonds half made, and refined the lowest, which it also tried at 24 other places. Another learned potential climbed from 32 copies of the lowest tops. DFT tried 2 of the lowest paths, and a lower one may exist. Moves between sites and conformers are taken to be faster than the step. One calculator jumped between all these structures, which is the likely cause of any warning on its trajectory's energy.", "known_errors": ["Against 15 barriers of small molecules on Ru, Rh, Ir and NiAl, derived from measurements (three are those of functionals that match molecular beams, one of them RPBE), the mean absolute error was 0.41 eV (46% of the mean size) in rev-vdW-DF2, 0.50 (55%) in r²SCAN+rVV10, 0.35 (39%) in optB88-vdW and 0.16 (18%) in RPBE. On average rev-vdW-DF2 put the 7 from the gas 0.56 eV (77%) too low, the 5 splittings on the surface 0.29 eV (31%) too low and the 3 recombinations 0.28 eV (22%) too high. In rev-vdW-DF2, 29 differences between them of over 0.2 eV (0.87 on average) were 58% off, and 86% had the right sign. So rev-vdW-DF2 missed our pass mark (0.2 eV and 25%, with differences under 50% off and 85% right in sign). RPBE met it. Trends between faces are barely tested. No measured case had a halogen, a precursor or a large ligand, or was on Mo or a silicide.", "In all 26 whole reactions that were checked against tabulated enthalpies (of metal halides, carbonyls and RuO₄), all four methods put the way from the gaseous precursor to the film too far uphill, by a mean 1.6 to 1.9 eV a molecule (47% to 57% of the mean size). Their spread doesn't show this error, and how it's shared among the steps is unknown.", "A random 162 steps were searched again on PET-MAD alone, about three times as hard and from another seed. In rev-vdW-DF2 its top was over 0.1 eV lower (about 14% of a typical barrier) in 24, and that much higher in 11. Only 10 of the lower ones were converged saddles that lead to the products, and those were at most 0.5 eV lower.", "As a test of the program alone, VASP made r²SCAN+rVV10 single points on the same structures for 1099 steps of smaller fragments without spin. Its barriers differed from our DFT code's by a mean 0.004 eV (0.6% of their mean size), and by at most 0.03."], "outcome": "In DFT a rough band between a minimum of the reactants and one of the products showed no saddle above both, so the top is the highest minimum on it.", "top_above_the_reactants_eV": {"rev-vdW-DF2": 0.04, "r²SCAN+rVV10": 0.09, "optB88-vdW": 0.03, "RPBE": 0.04, "range": "0.06 eV, of values near zero (0.06 eV without RPBE)"}, "top_above_the_free_molecule_eV": {"rev-vdW-DF2": -1.7, "r²SCAN+rVV10": -1.8, "optB88-vdW": -1.7, "RPBE": -0.51, "range": "1.29 eV, 90% of their mean size (0.10 eV without RPBE)", "signs": "agree"}, "reaction_energy_eV": {"rev-vdW-DF2": 0.23, "r²SCAN+rVV10": 0.33, "optB88-vdW": 0.22, "RPBE": 0.0, "range": "0.33 eV, 169% of their mean size (0.11 eV without RPBE)", "signs": "too near zero to tell"}, "rates": {"about": "By transition-state theory, at kT/h over the highest in free energy of the top and the two sides, with no tunnelling, diffusion or count of equivalent paths. Where two fragments meet, a constant is per site, and is to be multiplied by both coverages. The adsorbate's atoms vibrate harmonically on a rigid slab, with imaginary modes and those under 50 cm⁻¹ raised to that, which understates the entropy of what is loosely bound.", "°C": [200, 300, 400], "forward": {"rev-vdW-DF2_zero_point_change_to_the_top_eV": 0.0, "rev-vdW-DF2_prefactor_over_the_top_at_300_°C_per_s": "1.2e+13", "log10_rate_constant_per_s": {"rev-vdW-DF2": [11.6, 12.1, 12.5], "r²SCAN+rVV10": [10.5, 11.2, 11.7], "optB88-vdW": [11.8, 12.2, 12.6], "RPBE": [12.6, 12.7, 12.9], "range": [2.1, 1.5, 1.2], "range_without_RPBE": [1.3, 1.0, 0.9]}}, "backward": {"rev-vdW-DF2_zero_point_change_to_the_top_eV": 0.01, "rev-vdW-DF2_prefactor_over_the_top_at_300_°C_per_s": "1.3e+12", "log10_rate_constant_per_s": {"rev-vdW-DF2": [13.0, 13.1, 13.1], "r²SCAN+rVV10": [13.0, 13.1, 13.1], "optB88-vdW": [13.0, 13.1, 13.1], "RPBE": [11.5, 11.6, 11.8], "range": [1.5, 1.5, 1.3], "range_without_RPBE": [0.0, 0.0, 0.0]}}, "from_the_gas": {"about": "Of an ideal gas that is trapped at every collision, and then either leaves or takes this step, on 15 sites a nm².", "collisions_per_site_and_s_at_10_Pa": [6300.0, 5700.0, 5300.0], "log10_chance_per_collision": {"rev-vdW-DF2": [0.0, 0.0, 0.0], "r²SCAN+rVV10": [0.0, 0.0, 0.0], "optB88-vdW": [0.0, 0.0, 0.0], "RPBE": [-0.5, -1.1, -1.5], "range": [0.5, 1.1, 1.5], "range_without_RPBE": [0.0, 0.0, 0.0]}}}, "in_rev-vdW-DF2": {"apart": {"Al(C2H5)2Br*": "Al to 3 Al and 1 Ta; Br to 1 Al; C to 1 Al", "Al(C2H5)Br*": "Al to 4 Al and 1 Ta; Br to 1 Al", "C2H5*": "C to 1 Al"}, "along_the_path": {"before": {"eV_against_the_top_on_the_structures_mesh": 0.0, "parting_Al1–C3_Å": 2.47, "bonded": "Al to 4 Al and 1 Ta; Br to 1 Al; C to 1 Al"}, "top": {"eV_against_the_top_on_the_structures_mesh": 0.0, "parting_Al1–C3_Å": 2.94, "bonded": "Al to 4 Al and 1 Ta; Br to 1 Al; C to 1 Al"}, "after": {"eV_against_the_top_on_the_structures_mesh": 0.0, "parting_Al1–C3_Å": 2.94, "bonded": "Al to 4 Al and 1 Ta; Br to 1 Al; C to 1 Al"}}, "at_the_top": {"bonds_to_the_slab_Å": {"Al1–Ta(s)": [2.7], "Al1–Al(s)": [2.93, 2.97, 2.97, 3.0], "Br2–Al(s)": [2.56], "C3–Al(s)": [2.06]}, "own_bonds_Å": {"Al1–Br2": 2.58, "C3–C6": 1.53, "Al1–C10": 1.99, "C10–C13": 1.53}, "bader_charge_e": -1.02, "bader_charges_e": {"Al1": 1.25, "Br2": -0.81, "C3": -0.66, "C6": 0.03, "C10": -0.65, "C13": 0.02}, "work_function_eV": {"clean": 4.01, "with_it": 4.12}, "d_band_centre_of_the_bonded_atoms_when_clean_eV": 0.47, "largest_move_of_a_slab_atom_Å": 0.32, "wavenumbers_cm-1": "33 52 59 80 95 100 118 122 138 152 182 207 219 229 245 285 412 554 560 584 874 906 925 939 974 998 1149 1167 1194 1215 1355 1357 1387 1398 1421 1432 1443 1447 2894 2900 2901 2904 2920 2939 2950 2958 2959 2962", "structure_Å": "Al1 0.00 0.00 1.48; Br2 -1.75 1.56 2.57; C3 -1.45 -2.40 2.35; H4 -2.44 -2.86 2.55; H5 -1.48 -1.46 2.93; C6 -0.34 -3.32 2.87; H7 0.66 -2.91 2.67; H8 -0.41 -3.49 3.96; H9 -0.38 -4.31 2.38; C10 1.15 -0.08 3.11; H11 0.58 -0.63 3.88; H12 1.15 0.97 3.46; C13 2.59 -0.59 3.04; H14 3.11 -0.47 4.00; H15 3.17 -0.05 2.28; H16 2.64 -1.66 2.78; Ta(s) -0.12 -0.02 -1.21; Al(s) 1.26 -2.18 -0.08; Al(s) -1.55 2.16 0.09; Al(s) -1.55 -2.24 0.30; Al(s) 1.26 2.16 -0.04"}}, "notes": ["Another path has a saddle in rev-vdW-DF2, at +0.11 eV from this top.", "No barrier was sought between the gas and its adsorbed state.", "In rev-vdW-DF2, r²SCAN+rVV10, optB88-vdW the top lies below the reactants or the products, so the barrier is only the rise to the higher of those."], "run_times": ["a search for a fragment's poses with the learned potential PET-MAD (100 atoms): 497 s on 16 vCPUs (AMD EPYC).", "a search for a step's saddles with the learned potential PET-MAD (100 atoms): 874 s on 16 vCPUs (AMD EPYC).", "rev-vdW-DF2 search for a saddle and its ends in our DFT code, with the learned potential PET-MAD choosing the steps, 2 runs (100 atoms): 447 to 720 s each on 16 vCPUs (AMD EPYC).", "rev-vdW-DF2 relaxation of a slab in our DFT code (84 atoms): 35 s on 16 vCPUs (AMD EPYC).", "rev-vdW-DF2 single point on a slab in our DFT code, with a search for lower electronic states, 3 runs (84 to 100 atoms): 18 to 240 s each on 16 vCPUs (AMD EPYC).", "r²SCAN+rVV10 single point on a slab in our DFT code, with a search for lower electronic states, 2 runs (84 to 100 atoms): 126 to 159 s each on 16 vCPUs (AMD EPYC).", "optB88-vdW single point on a slab in our DFT code, with a search for lower electronic states, 2 runs (84 to 100 atoms): 29 to 70 s each on 16 vCPUs (AMD EPYC).", "RPBE single point on a slab in our DFT code, with a search for lower electronic states, 2 runs (84 to 100 atoms): 28 to 40 s each on 16 vCPUs (AMD EPYC).", "searches for saddles and their ends with a learned potential, and not DFT (100 atoms): 37 s on one shared H100.", "rev-vdW-DF2 force constants of an adsorbate by finite differences in our DFT code, 3 runs (100 atoms): 429 to 501 s each on 16 vCPUs (AMD EPYC)."]}